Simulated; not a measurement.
{"material": "amorphous Ti₈₈Nb₁₂ oxide", "nominal_atomic_percent": {"Nb": 3.92, "O": 67.32, "Ti": 28.76}, "how_its_cells_were_made": "The learned potential PET-MAD-S 1.6 cooled 6 melts of about 101 atoms (starting temperature 2700 to 3100 K) at 59 to 68 K/ps, with its pressure corrected to DFT's, to 45% of their starting temperature, and then to 300 K in a few ps. VASP, in r²SCAN+rVV10 without spin, then relaxed each glass's atoms and volume at 0 K. Springs kept the hot anions from pairing. So fast a quench leaves more disorder than a real glass has, and the composition may really crystallise or unmix.", "cell": "Number 1 of 6. One cell's values scatter about the glass's.", "atoms_in_the_cell": {"Nb": 4, "O": 68, "Ti": 29}, "structure": {"method": "A learned potential's quench, last relaxed in r²SCAN+rVV10 by our DFT code.", "cubic_cell_side_angstrom": 10.594, "positions_angstrom": {"Nb": [[5.86, 5.95, 5.54], [6.63, 6.11, 9.99], [0.47, 3.48, 7.65], [1.49, 8.24, 1.28]], "O": [[10.4, 4.89, 5.66], [7.25, 4.27, 10.53], [9.34, 6.72, 3.75], [7.47, 5.12, 6.17], [1.24, 7.28, 5.35], [6.48, 0.74, 9.05], [3.4, 7.39, 3.73], [3.58, 1.55, 5.32], [7.04, 8.66, 7.7], [2.9, 4.76, 1.68], [5.46, 5.64, 3.79], [2.07, 9.01, 9.84], [5.36, 2.34, 10.44], [9.67, 1.08, 4.38], [3.72, 4.21, 9.94], [0.66, 4.47, 3.2], [10.56, 7.56, 8.15], [1.49, 2.27, 6.29], [7.18, 1.06, 2.57], [8.94, 2.92, 1.61], [8.33, 6.6, 9.4], [6.62, 9.97, 4.67], [8.51, 4.06, 3.64], [1.54, 1.55, 3.19], [7.03, 7.46, 4.99], [9.64, 5.35, 0.79], [5.09, 5.67, 0.85], [10.33, 8.13, 0.29], [1.17, 10.01, 5.07], [2.57, 9.82, 1.78], [5.82, 8.14, 2.7], [0.95, 3.21, 1.01], [4.72, 4.42, 6.24], [7.59, 2.4, 5.11], [3.68, 2.35, 1.91], [4.5, 7.08, 6.28], [0.65, 10.3, 7.6], [3.48, 6.54, 8.95], [10.54, 4.88, 8.74], [9.43, 2.92, 6.91], [4.7, 9.62, 8.82], [9.41, 8.59, 5.82], [4.72, 0.26, 3.19], [2.36, 8.4, 7.2], [4.17, 2.71, 7.98], [2.96, 0.45, 7.84], [0.22, 0.19, 10.54], [0.89, 2.19, 8.97], [3.73, 9.65, 5.52], [8.33, 0.18, 6.79], [9.7, 0.77, 1.95], [1.09, 6.78, 2.45], [3.17, 0.88, 10.22], [5.76, 5.5, 8.49], [1.36, 6.27, 10.59], [5.4, 10.24, 0.91], [2.33, 4.44, 7.28], [8.1, 9.72, 10.4], [6.22, 3.66, 2.16], [5.68, 0.94, 6.64], [0.26, 9.21, 2.46], [8.92, 2.05, 9.81], [7.47, 6.29, 1.78], [7.06, 3.05, 8.02], [3.39, 7.48, 1.1], [6.03, 7.86, 10.22], [2.88, 3.93, 4.29], [8.15, 9.08, 2.43]], "Ti": [[10.2, 1.98, 0.48], [3.82, 0.44, 1.42], [3.1, 7.9, 5.44], [7.73, 9.19, 6.1], [3.21, 3.29, 5.9], [8.51, 1.99, 3.28], [7.17, 2.51, 9.67], [2.16, 3.21, 2.76], [5.0, 0.23, 5.07], [0.31, 6.06, 4.27], [0.38, 8.6, 6.74], [8.73, 4.06, 5.5], [10.13, 6.54, 9.58], [7.86, 4.45, 1.83], [4.53, 1.14, 8.87], [4.78, 3.61, 1.05], [1.49, 0.33, 9.17], [0.66, 5.09, 1.4], [6.57, 9.4, 9.29], [4.63, 6.86, 2.49], [6.31, 10.07, 2.51], [7.36, 1.67, 6.77], [0.39, 0.2, 3.53], [4.05, 4.61, 8.17], [3.21, 5.86, 0.1], [2.16, 0.54, 6.18], [7.76, 7.46, 3.18], [9.41, 9.65, 0.97], [3.32, 8.38, 8.72]]}}, "density": {"method": "The volume that VASP's r²SCAN+rVV10 gave after the learned potential's quench.", "known_error": "It was 4% from the measured density (root mean square) in 45 oxide glasses and dense films.", "g_per_cm3": 3.98}, "thermal_conductivity": {"method": "Calculated by the harmonic theory of Allen and Feldman, in r²SCAN+rVV10 without spin, by our plane-wave PAW DFT code. That relaxed the cell's atoms again at its volume, to 0.003 eV/Å, and found its force constants by perturbation theory, at 500 eV and Γ. They were interpolated to 4×4×4 wavevectors, with the long-ranged forces of the Born charges. A mode's diffusivity sums its couplings to the others by the heat flux, and we gave that sum's delta function a Gaussian's standard deviation of 1.2 meV, which is four spacings of the lower half of the modes. The modes have Bose–Einstein statistics, and the structure is frozen at every temperature. Anharmonicity, the long free paths of sound waves, any electrons' heat and a film's interfaces are left out.", "known_error": "It usually reads low, and it failed its check on films. For about 55 bulk oxide glasses at room temperature, it gave a median 0.8 of the measured value, and 0.65 to 1.1 for eight in ten. About a quarter of those were measured as diffusivities, which we multiplied by our own heat capacities. For 19 oxide and nitride films the median was 0.8 too, but that range was 0.5 to 1.6, and it predicted the changes between one laboratory's films no better than assuming none. In–Zn and In–Ga–Zn oxides read 0.45 to 0.75, and no oxide of Hf or Zr could be checked. Other temperatures are nearly unchecked, and the cold values can be much lower still, as Si₃N₄'s was at 100 K.", "at_300_k_w_per_m_k": 1.14, "along_x_y_and_z_at_300_k_w_per_m_k": [1.16, 1.21, 1.06], "by_temperature_w_per_m_k": {"100 K": 0.523, "150 K": 0.759, "200 K": 0.93, "250 K": 1.05, "300 K": 1.14, "400 K": 1.26, "500 K": 1.32, "600 K": 1.37}}, "dielectric_response": {"method": "Perturbation theory in r²SCAN+rVV10 by our DFT code, on a shifted 2×2×2 mesh, with the ions' part from the harmonic modes at Γ. One soft mode can dominate that part in a cell.", "known_error": "These weren't themselves checked against measurements. In 356 oxide cells both constants were a median 2% above those of a method in VASP, whose static constant erred by about 25% against measured oxides. That one was 1.6 to 1.8 times too high for five of nine films with much La or Zr, and only 0.4 to 0.6 of the four highest measured constants, those of Nb₂O₅, SrTa₂O₆, LaLuO₃ and a bismuth borate.", "electronic_dielectric_constant": 5.49, "static_dielectric_constant": 32.6, "mean_born_charges_e": {"Nb": 6.73, "O": -2.7, "Ti": 5.39}}, "run_times": ["r²SCAN+rVV10 relaxation, perturbation theory with a field and Allen–Feldman sums in our DFT code (101 atoms): 527 s on 16 vCPUs (AMD EPYC)."]}